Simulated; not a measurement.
{"formula": "MgGa4O7", "space_group": "C2/c", "property": "point defect", "of": {"defect": "O vacancy", "site": ["O", "4e", 0, 0.4541, 0.25]}, "method": {"name": "r²SCAN supercell at one k-point, searched from several starting structures in PBEsol, corrected for its size, and set against HSE06's band edges", "program": "VASP 6.6.1, with our DFT code for the band edges and the permittivity, and pydefect 0.10.1 for the correction", "known_error": "Seven anion vacancies' levels were 0.6 eV from measured ones on average; formation energies were 0.5 eV off for Schottky and Frenkel pairs, nearly all in halides, and a like calculation of neutral oxygen vacancies was 0.8 eV off."}, "notes": ["The remaining notes are on the crystal's structure and ground state.", "The gap in r²SCAN is typically 20 to 30% too narrow, by our tests."], "caution": "Some of these results are doubtful; see the notes after them.", "values": {"host_band_gap_eV": 4.5, "stable_charges": [2, 0], "further_charges_may_be_stable": true, "transition_levels": [{"charges": "+2/0", "above_valence_band_eV": 2.85, "below_conduction_band_eV": 1.66}], "formation_energy_with_fermi_level_at_valence_band_top_eV": {"+2": -4.41, "+1": -0.81, "0": 1.29}, "formation_energy_with_fermi_level_in_mid_gap_eV": 0.1, "growth_for_these_energies": {"favours_the_defect": "most", "chemical_potentials_from_elements_at_0_K_eV": {"O": -3.36}, "in_equilibrium_with": ["the phases into which the crystal would decompose, in its place", "solid Ga₂O₃ from the Materials Project", "solid GaO from our own calculations"]}, "opposite_growth": {"chemical_potentials_from_elements_at_0_K_eV": {"O": -1.1}, "in_equilibrium_with": ["the phases into which the crystal would decompose, in its place", "O₂ gas at 1000 K and 1 bar"], "adds_to_formation_energy_eV": 2.26}}, "structure": {"cell": {"a": 12.581, "b": 8.856, "c": 5.471, "beta": 104.97}, "sites": [["Mg", "4e", 0, 0.2194, 0.25], ["Ga", "8f", 0.1212, 0.4359, 0.7133], ["Ga", "8f", 0.1465, 0.0836, 0.8319], ["O", "4e", 0, 0.4541, 0.25], ["O", "8f", 0.1014, 0.2414, 0.6141], ["O", "8f", 0.1053, 0.0849, 0.1302], ["O", "8f", 0.1994, 0.4364, 0.0553]], "relaxed_in": "r²SCAN", "starting_structure": "a guess, made by putting other elements into another crystal's structure, and relaxing or resizing it with learned potentials"}, "ground_state": {"method": "r²SCAN", "program": "our DFT code", "energy_above_hull_meV_per_atom": 41, "magnetic_order": "none"}, "notes_on_the_results": {"notes": ["Charges from +2 to 0 were calculated, in a supercell of 96 atoms whose images lie 10.4 Å apart. There, at one mean-value k-point, away from Γ, VASP relaxed ten defect structures with PBEsol, and then, with r²SCAN, the best at each charge that the defect held. A relaxation stops, often at its first step in the second functional, once it is predicted to gain under 4 meV more in the first or 8 meV in the second, and that gain is counted. One that runs out of steps may have up to 50 meV left. The size correction (after Kumagai and Oba) uses a static permittivity of 6 to 26 by axis. Of three sites it is on the one that is lowest at a charge of +2, by 0.51 and 0.72 eV in PBEsol. Its other charges were started only there, and on another site its levels may differ. Of the four sites that O has, only three were calculated.", "Aligned by the mean electrostatic potential, HSE06's valence-band top lies 0.81 eV below r²SCAN's, and its conduction-band bottom 0.37 eV above r²SCAN's, whose gap is 3.33 eV with the supercell's settings. Unless it is said below, a deep level stays put while those edges move, so its depth changes by that edge's shift.", "The level (+2/0) takes more than one electron at once (negative U), and there the charge +1 lies 0.75 eV higher.", "At a charge of +2, one Ga atom nearby moves 1.1 Å away from the site, and then has 4 O at 1.78 to 2.01 Å, while one other Ga atom moves 1.1 Å away from the site. At a charge of 0, its 2 nearest Ga (at first 1.86 Å away) move about 0.25 Å inwards, and its nearest Mg (at first 2.08 Å away) moves about 0.15 Å outwards.", "These energies put the crystal 41 meV per atom above its competing phases of other formulas, so it is taken as level with them, which narrows the chemical potentials' range or fixes them.", "No run was made at a negative charge, since the search stops where PBEsol shows no level of the defect's own for more electrons, so such a state isn't ruled out.", "O₂ is taken as no richer than at 1000 K and 1 bar, and all else is at 0 K. With the Fermi level less than 2.20 eV above the valence-band top its energy is below zero, so it would form until it had pushed the Fermi level back.", "Only the nearest neighbours are listed, so longer bonds may be left out. HSE06 often makes so wide a gap too narrow, by a few tenths of an eV or, in the widest, by over 2 eV, so levels may lie further from one edge or both than is given, and one just inside the true gap may be missed. The edges' error also passes into the formation energies of charged states, and of those with a shallow or localised carrier."]}, "run_times": {"this_property": ["Our DFT code, r²SCAN single point (24 atoms, 36 k-points): 10 s on 4 vCPUs (Intel Xeon).", "Our DFT code, HSE06 single point with band energies (24 atoms, 30 k-points, bands at 2 k-points): 93 s on 16 vCPUs (Intel Xeon).", "Our DFT code, r²SCAN single point with band energies (24 atoms, 64 k-points, bands at 4 k-points): 21 s on 4 vCPUs (Intel Xeon).", "Our DFT code, r²SCAN DFPT Γ-point phonons, permittivity and Born charges with their ground state (24 atoms, 36 k-points, further k-points of its own for the field's response): 65 s on 16 vCPUs (AMD EPYC).", "pydefect, finite-size charge corrections, 8 runs: 2 to 4 s each on 4 vCPUs (AMD EPYC), summing to 21 s.", "Its runs, timed or not, include those on the perfect crystal, and any on an element, but not those behind its hull of competing phases."]}}